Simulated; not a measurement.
{"formula": "TiO2", "space_group": "P4_2/mnm", "property": "an insulator's quasiparticle gap, as photoemission measures it", "method": {"name": "G₀W₀, starting from the crystal as relaxed in r²SCAN", "program": "dft", "settings": {"start": "PBE"}, "as_run": ["G₀W₀ from PBE, by the DFT code, on the structure that r²SCAN relaxed in the DFT code, with the screening's full dependence on frequency and without spin–orbit coupling or phonons."], "by_quantity": ["band gap, least direct gap: G₀W₀ from PBE"], "in_general": "One step of many-body perturbation theory corrects a starting functional's band edges for screened exchange and correlation. Excitons, phonons and spin–orbit coupling, which usually lower absorption edges, are left out. Started from r²SCAN it averaged 0.1 eV above 24 simple solids' measured gaps, and started from HSE06 0.3, scattering by 0.2. Those tests extrapolated the basis, where this calculation takes the DFT code's correction for it, and their errors needn't hold where compact d or f levels form a band edge. The DFT code calculates the quasiparticle levels. Our own scripts extrapolate them in k-points, apply the DFT code's correction for the incomplete basis, interpolate the corrections onto the crystal's denser bands, and for heavy atoms may estimate spin–orbit coupling from its effect in r²SCAN.", "caveats": ["One step of GW depends on its start. From PBE it usually leaves gaps too narrow, most with shallow filled d levels, or where it more than doubles PBE's gap."]}, "notes": ["G₀W₀ from PBE, by the DFT code, on the structure that r²SCAN relaxed in the DFT code, with the screening's full dependence on frequency and without spin–orbit coupling or phonons."], "caution": "Some of these results are doubtful; see the notes after them.", "values": {"band_gap_by_G₀W₀_from_PBE_in_eV": 3.22, "least_direct_gap_by_G₀W₀_from_PBE_in_eV": 3.26, "excess_of_the_least_direct_gap_over_the_band_gap_by_G₀W₀_from_PBE_in_eV": 0.04}, "structure": {"cell": {"a": 4.597, "c": 2.953}, "sites": [["Ti", "2a", 0, 0, 0], ["O", "4f", 0.3046, 0.3046, 0]], "relaxed_in": "r²SCAN", "starting_structure": "a measured one from the Crystallography Open Database"}, "notes_on_the_results": {"notes": ["Band gap by G₀W₀: 3.22 eV, indirect, from Γ to R. The least direct gap is 3.26 eV, at Γ. Other k-points, in another valley or along a flat band, lie so near an edge in energy that whether the gap is direct is too close to tell. Taken at face value, the conduction band is 0.04 eV higher at Γ than at R. In r²SCAN the conduction-band bottom is at Γ, where G₀W₀'s band is too near its own bottom to tell which is lower.", "In PBE, G₀W₀'s two edge states lie 1.93 eV apart. The quasiparticles' weights Z are 0.71 at the top and 0.72 at the bottom.", "Convergence: 126 k-points, with the screening and the empty bands cut off at 100 eV, give an unconverged 3.28 eV between the final edge states. Extrapolating the mesh, from 64 and 126 points, changes that by 0.00 eV. The DFT code's own correction for the incomplete basis, taken from two further runs on that finer mesh, one without it and one with it and with the program's own choice of bands and screening cutoff, changes those states' separation by −0.07 eV. An edge lies between the mesh's points, where the correction is interpolated. The numerical error is about ±0.25 eV, mostly from the basis. That error's share from the basis isn't measured for this crystal, but is taken as 40% of the correction, and at least 0.25 eV.", "The compact d levels of Ti converge very slowly with the basis in GW, so where they form a band edge, the gap rests on the DFT code's correction for that basis, and may be off by a few tenths of an eV. But its accuracy isn't established for Ti, where the error may be larger."], "on_the_method": {"caveats": ["The compact d levels of Ti converge very slowly with the basis in GW, so where they form a band edge, the gap rests on the DFT code's correction for that basis, and may be off by a few tenths of an eV. But its accuracy isn't established for Ti, where the error may be larger.", "An edge lies between the mesh's points, where the correction is interpolated. The numerical error is about ±0.25 eV, mostly from the basis. That error's share from the basis isn't measured for this crystal, but is taken as 40% of the correction, and at least 0.25 eV."], "uncertainty_of_the_calculation": {"band gap": "0.25 eV"}}}, "run_times": {"this_calculation": ["G₀W₀@PBE quasiparticle energies with their ground state, 2 runs (6 atoms, 166 bands, 100 eV screening cutoff): 1.8 min (64 k-points) and 4.6 min (126 k-points) on 4 vCPUs (AMD EPYC).", "G₀W₀@PBE quasiparticle energies without the basis correction, with their ground state (6 atoms, 126 k-points, 166 bands, 100 eV screening cutoff): 89 s on 4 vCPUs (Intel Xeon).", "G₀W₀@PBE quasiparticle energies with the basis correction, with their ground state (6 atoms, 126 k-points, 139 bands, 100 eV screening cutoff): 80 s on 4 vCPUs (Intel Xeon).", "r²SCAN single point with band energies (6 atoms, 144 k-points, bands at 30 k-points): 3 s on 4 vCPUs (Intel Xeon).", "Together these used 37 vCPU-minutes."]}}